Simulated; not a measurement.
{"formula": "Co7Ru", "space_group": "Fm-3m", "property": "relaxed structure and formation energy", "method": {"name": "r²SCAN", "program": "dft", "known_error": "On magnetic metals in our tests, it missed measured formation enthalpies by 0.08 eV per atom and volumes by 2% on average. Its competing phases and elements may have used any of our builds. Put on one zero, their energies agreed within 0.13 meV per atom in nine of ten, but about one magnetic run in fifty ended in another state."}, "notes": ["A learned potential took the relaxation's first steps, and DFT finished it. No distortion of lower symmetry was looked for, except any that an order of spins or orbitals brings, so the crystal may be unstable against one.", "The hull is built from a list of measured and predicted phases of these elements, in the same method. Most of those were relaxed by a learned potential and then loosely by DFT, which in a few left the potential's cell as it was.", "In our tests the cohesive energies of 22 transition metals missed by 0.4 eV per atom on average, and a compound carries its elements' errors in proportion.", "The states at the Fermi level are averaged over about 0.1 eV.", "A label such as Co1 counts that element's sites, in the structure's order.", "The formation energy is relative to ferromagnetic fcc Co (lower in r²SCAN than its usual form) and hcp Ru.", "Our list of phases has no other structure of this formula, so none was compared.", "r²SCAN puts the magnetic metals Cr, Fe and Co too low in energy beside many of their compounds, so one that has been made can seem unstable, most of all where that element is among its competing phases. In our tests, the formation energies of CoSb, Co₂P, Zr₂Co, HfCo₂, FeGe, FeSi and Cr₃Si lay about 0.1 to 0.2 eV per atom above measured ones, but those of Pt's alloys with Cr or Fe (CrPt₃, FePt, FePt₃ and Fe₃Pt) lay about as far below.", "The calculation leaves out spin–orbit coupling, which is strong on Ru, and can change or remove the moments, and with them the order and any gap.", "r²SCAN can give a metal moments that are too large, or that the real one lacks, and can choose the wrong order."], "values": {"formation_energy_eV_per_atom": 0.07, "energy_above_hull_meV_per_atom": 70, "cohesive_energy_eV_per_atom": 4.85, "band_gap_eV": 0.0, "states_at_fermi_level_per_eV_per_atom": 0.64, "unenhanced_sommerfeld_coefficient_mJ_per_K2_per_mol_of_atoms": 1.5, "density_g_per_cm3": 9.34, "volume_Å3_per_atom": 11.42, "magnetic_order": "ferromagnetic", "kind_of_order_is_decided_in_this_method": true, "net_moment_μB_per_formula_unit": 14.5, "dimensions_of_bonding": 3, "is_polar": false, "nearest_neighbours_Å": {"Co–Co": 2.53, "Co–Ru": 2.53}, "neighbours": {"Co1": "12 Co at 2.53 Å [cuboctahedron]", "Co2": "10 Co at 2.53 Å and 2 Ru at 2.53 Å [cuboctahedron]", "Ru": "12 Co at 2.53 Å [cuboctahedron]"}, "lowest_mixture_of_other_formulas": [{"formula": "Co", "share_of_atoms": 0.875}, {"formula": "Ru", "share_of_atoms": 0.125}], "energy_above_that_mixture_meV_per_atom": 70}, "structure": {"cell": {"a": 7.149}, "sites": [["Co", "4a", 0, 0, 0], ["Co", "24d", 0, 0.25, 0.25], ["Ru", "4b", 0.5, 0.5, 0.5]], "relaxed_in": "r²SCAN", "before_relaxation": {"source": "a calculated one from the Alexandria database", "space_group": "Fm-3m", "cell": {"a": 7.129}, "sites": [["Co", "4a", 0, 0, 0], ["Co", "24d", 0, 0.25, 0.25], ["Ru", "4b", 0.5, 0.5, 0.5]]}}, "run_times": {"relaxation_and_ground_state": ["The learned potential PET-OMat, first guess at the structure, which DFT may not use (8 atoms): 9 s on 4 vCPUs (AMD EPYC).", "r²SCAN single point, 14 runs: from 9 s (8 atoms, 7×7×7 k-mesh, light settings) to 56 s (16 atoms, 216 k-points, spin-polarised, light settings) on 4 vCPUs (Intel Xeon), summing to 5.0 min.", "r²SCAN single point, 2 runs (16 atoms, spin-polarised): 19 s (256 k-points, light settings) and 36 s (500 k-points) on 16 vCPUs (Intel Xeon).", "r²SCAN relaxation (8 atoms, 432 k-points, spin-polarised, 6 steps): 25 s on 4 vCPUs (Intel Xeon).", "r²SCAN relaxation, 2 runs (16 atoms, spin-polarised, 6 steps): 37 s (242 k-points) and 39 s (216 k-points) on 16 vCPUs (Intel Xeon).", "r²SCAN single point with band energies (8 atoms, 1,024 k-points, bands at 96 k-points, spin-polarised): 44 s on 4 vCPUs (Intel Xeon).", "Together these used 60 vCPU-minutes."]}}